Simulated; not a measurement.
{"formula": "GaTa4Te8", "space_group": "F-43m", "property": "band gap", "method": {"name": "HSE06, without phonons or spin–orbit coupling", "program": "dft", "known_error": "In our tests HSE06 left no gap in two magnets that are measured to have one of about 1 eV or more."}, "notes": ["The calculation keeps the crystal's symmetry, so it could miss a gap that needs orbitals or charges to order, or atoms to pair.", "An atomic sphere holds only a third to three quarters of a 4d or 5d ion's spin."], "caution": "The crystal's structure or ground state is in some doubt; see the notes after the results.", "structure": {"cell": {"a": 11.134}, "sites": [["Ga", "4a", 0, 0, 0], ["Ta", "16e", 0.4009, 0.4009, 0.4009], ["Te", "16e", 0.1366, 0.1366, 0.1366], ["Te", "16e", 0.638, 0.638, 0.638]], "relaxed_in": "r²SCAN+rVV10", "starting_structure": "a calculated one, made by putting other elements into a structure from the Materials Project or the Crystallography Open Database and relaxing it with the learned potential PET-OMat"}, "values": {"band_gap_eV": 0.0, "sizes_of_the_largest_moments_within_atomic_spheres_μB": {"Ta": 0.14}}, "ground_state": {"method": "r²SCAN+rVV10", "program": "dft", "energy_above_hull_meV_per_atom": 24, "band_gap_eV": 0.0, "band_gap_with_spin_orbit_eV": 0.0, "magnetic_order": "ferromagnetic", "kind_of_order_is_decided_in_this_method": false}, "notes_on_the_results": {"notes": ["It isn't counted as a half-metal in HSE06: the minority spin has a gap of 0.64 eV, but the Fermi level lies at or beyond its upper edge.", "The remaining notes are on the crystal's structure and ground state.", "The magnetic order is undecided, since the lowest states are too close to rank with confidence. DFT often gives a metal weak moments that the real one lacks, so this one's may not be real.", "The moments vanish in a run with spin–orbit coupling, so the magnetic order that is given may exist only without it."]}, "run_times": {"this_property": ["HSE06 single point with band energies (13 atoms, 4×4×4 k-mesh, bands at 3 k-points, spin-polarised): 1.9 min on 16 vCPUs (AMD EPYC).", "PBEsol+U single point (13 atoms, 2×2×2 k-mesh, spin-polarised): 8 s on 4 vCPUs (AMD EPYC).", "HSE06 single point (13 atoms, 4×4×4 k-mesh, spin-polarised): 67 s on 16 vCPUs (AMD EPYC).", "Together these used 49 vCPU-minutes."]}}